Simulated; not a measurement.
{"formula": "CoNi", "space_group": "C2/m", "property": "orbital make-up of the electronic states", "method": {"name": "r²SCAN, with Löwdin's projections of the states", "program": "our DFT code", "known_error": "In our tests on 61 crystals, our DFT code and VASP agreed within 0.05 eV on a centre and 1 point on a share nine times in ten, but another choice of orbitals often changes a share by 10 to 60% of itself, and typically moves a centre by 0.1 eV, or by 0.3 for an early metal's d and 0.7 for a metal's p."}, "notes": ["Our DFT code projects the states on free atoms' orbitals, made orthogonal by Löwdin's method, and our own script averages over energy, so counts and shares are approximate.", "A shell's centre is the mean energy of the middle 80% of its filled states, over all its element's atoms, and its marks are the means around their 10% and 90% points. Its count includes its share of the bonds, so a formally empty shell has one too.", "Energies are from the Fermi level, and states are counted down to −12 eV. A shell may have gaps between its marks, so its centre is a mean and needn't be a level. Weight in a distant band can pull a mark far out, and the centre too.", "Densities of states are of both spins, and are converged to about 5%, except beside narrow peaks and in dips. Those at the Fermi level are averaged over about 0.1 eV, so beside a steep edge they take in its tail.", "The rest of the states lies in shells that aren't named, such as most elements' outer s, or in no orbital, as between the atoms. Most metals' empty p shells aren't projected on, so their neighbours' counts and shares take in part of that weight.", "The remaining notes are on the crystal's structure and ground state.", "r²SCAN puts the magnetic metals Cr, Fe and Co too low in energy beside many of their compounds, so one that has been made can seem unstable, most of all where that element is among its competing phases.", "r²SCAN can give a metal moments that are too large, or that the real one lacks, and can choose the wrong order."], "structure": {"cell": {"a": 8.14, "b": 2.432, "c": 4.344, "beta": 98.73}, "sites": [["Co", "4i", 0.1245, 0, 0.3706], ["Ni", "4i", 0.3761, 0, 0.127]], "relaxed_in": "r²SCAN", "starting_structure": "a calculated one from the Alexandria database"}, "values": {"filled_shells": {"Co 3d": {"electrons_per_atom": 7.7, "centre_eV": -3.04, "lower_mark_eV": -5.1, "upper_mark_eV": -1.0}, "Ni 3d": {"electrons_per_atom": 8.8, "centre_eV": -2.44, "lower_mark_eV": -4.5, "upper_mark_eV": -0.9}}, "states_at_the_fermi_level_per_eV_per_atom": 0.8, "mean_states_per_eV_per_atom_in_ranges_from_the_fermi_level": {"−1.5 to 0 eV": 1.3, "−0.3 to 0 eV": 0.75, "0 to 0.3 eV": 1.03, "0 to 1.5 eV": 0.98}, "shares_at_the_fermi_level_percent": {"Co 3d": 53, "Ni 3d": 36, "the rest": 11}, "states_at_the_fermi_level_per_eV_per_atom_of_its_element": {"Co 3d": 0.85, "Ni 3d": 0.57}}, "ground_state": {"method": "r²SCAN", "program": "our DFT code", "energy_above_hull_meV_per_atom": 29, "magnetic_order": "ferromagnetic"}, "notes_on_the_results": {"notes": ["Within 1.5 eV of the Fermi level the density of states, per eV and atom and averaged over about 0.1 eV, is highest (2.99) at −1.45 eV. Within 1.5 eV of the Fermi level it is lowest (0.34) at the upper end of that range.", "The remaining notes are on the crystal's structure and ground state.", "The crystal lies 29 meV per atom above another structure of this formula, one from our own calculations in space group Pmma."]}, "run_times": {"this_property": ["Our DFT code, r²SCAN single point with density of states (4 atoms, 1,800 k-points, 11,760-point k-mesh for the density of states, spin-polarised): 39 s on 16 vCPUs (AMD EPYC)."]}}